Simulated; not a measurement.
{"formula": "GdRu2", "space_group": "P6_3/mmc", "property": "relaxed structure and ground state", "method": {"name": "PBE", "program": "dft", "in_general": "The crystal is relaxed with density functional theory in a plane-wave PAW code, using PBE, a GGA functional, with spin. DFT starts from a learned potential's guess (PET-MAD or PET-OMat) where that lies near the starting structure, and from the starting structure too where the guess goes far. A few collinear magnetic orders are tried wherever a moment survives, and the relaxation keeps the starting symmetry unless such an order lowers it. All this is at 0 K, for perfectly ordered crystals, without zero-point energy, spin–orbit coupling, a Hubbard U or long-range dispersion forces."}, "values": {"volume_Å3_per_atom": 18.08, "density_g_per_cm3": 11.0, "formation_energy_eV_per_atom": -0.25, "band_gap_eV": 0.0, "magnetic_order": "ferromagnetic", "net_spin_moment_μB_per_formula_unit": 6.79, "largest_atomic_spin_moment_μB": 6.99}, "structure": {"cell": {"a": 5.28, "c": 8.984}, "sites": [["Gd", "4f", "1/3", "2/3", 0.0673], ["Ru", "2a", 0, 0, 0], ["Ru", "6h", 0.8299, 0.6598, 0.25]], "relaxed_in": "PBE", "starting_structure": "a calculated one from the Open Quantum Materials Database", "before_relaxation": {"space_group": "P6_3/mmc", "cell": {"a": 5.271, "c": 8.945}, "sites": [["Gd", "4f", "1/3", "2/3", 0.0667], ["Ru", "2a", 0, 0, 0], ["Ru", "6h", 0.8298, 0.6596, 0.25]]}}, "notes_on_the_results": {"notes": ["Relaxed GdRu₂: space group P6_3/mmc, 12 atoms in the primitive cell, 18.08 Å³ per atom, 11.00 g/cm³", "Neighbours: Gd has 12 Ru (9 at 3.11 and 3 at 3.22 Å) and 4 Gd at 3.28 Å. Ru1 has 6 Ru at 2.73 Å and 6 Gd at 3.11 Å [icosahedron]. Ru2 has 6 Ru (2 at 2.59, 2 at 2.69 and 2 at 2.73 Å) and 6 Gd (4 at 3.11 and 2 at 3.22 Å) [icosahedron].", "Formation energy: −0.250 eV per atom, from hcp Gd (space group P6_3/mmc, antiferromagnetic in PBE, unlike the real metal) and hcp Ru (space group P6_3/mmc).", "Magnetism: ferromagnetic, with a net moment of 6.79 μB per formula unit (μ₀M = 1.460 T). The moments within atomic spheres, whose radii are about 0.4 of each atom's shortest bond and so grow with it, are Gd 6.99, Ru1 −0.13, Ru2 −0.17 μB.", "This is the lowest state found from nine collinear starts. On the structure relaxed from parallel spins, rougher runs with fewer k-points give the states these energies in meV per Gd, by the share of Gd–Gd pairs that are opposed: parallel, 0; 3/4 at 3.28 Å, none at 5.28 Å and none at 5.70 Å, +5.7; 3/4 at 3.28 Å, 2/3 at 5.28 Å and all at 5.70 Å, +9.7; half at 3.28 Å, 2/3 at 5.28 Å and all at 5.70 Å, +9.9; all at 3.28 Å, none at 5.28 Å and all at 5.70 Å, +14.5. With each relaxed and with the full k-points, the best other state lies 6.5 meV per Gd higher. The list leaves out further states, from +10.1 up.", "Band gap (PBE): none, so it is a metal. The density of states at the Fermi level, averaged over about 0.1 eV, is 1.13 per eV per atom. Its spin polarisation is 11%, in favour of the majority spin."]}, "run_times": {"this_calculation": ["PBE single point, 8 runs (12 atoms, spin-polarised): from 8 s (75 k-points) to 85 s (600 k-points) on 4 vCPUs, summing to 3.9 min.", "PBE single point, 5 runs (spin-polarised, light settings): from 13 s (24 atoms, 96 k-points) to 26 s (48 atoms, 48 k-points) on 16 vCPUs, summing to 1.8 min.", "PBE relaxation, 2 runs (12 atoms, spin-polarised): 20 s (245 k-points, 6 steps) and 22 s (600 k-points, 5 steps) on 16 vCPUs.", "PBE single point with band energies (12 atoms, 600 k-points, bands at 112 k-points, spin-polarised): 29 s on 16 vCPUs (Intel Xeon).", "Together these used 63 vCPU-minutes."]}}